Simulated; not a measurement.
{"formula": "Ba2CmO4", "space_group": "Pbam", "property": "effective masses", "method": {"name": "r²SCAN without spin–orbit coupling or phonons, as the bare bands' conductivity masses, averaged over each edge's carriers at 300 K", "program": "The DFT code and BoltzTraP2 26.3.1"}, "notes": ["A carrier's mass is the harmonic mean over directions.", "The distance to the next band is the least at one k-point, among the states within 0.1 eV of the edge.", "The moments are held in their order, which a real crystal may have lost at 300 K. Another order, even of nearly the same energy, can halve or double a heavy mass.", "Values are capped at 50 mₑ. A heavier mass is only rough, and the interpolation's noise can make it far too light.", "In reality an actinide's 5f bands are much changed by spin–orbit coupling and by correlation, which are left out, so the figures for any edge that is made of them are only a rough guide.", "The remaining notes are on the crystal's structure and ground state.", "Nearly all the compounds of Cm from which the hull is built are copies of like elements' compounds, so a missing competing phase is likelier than usual.", "A partly filled 5f shell has several states in r²SCAN, and a calculation can end in one that is up to 0.1 eV per atom above the lowest, with another gap and another ranking of the magnetic orders.", "The ground state's moments on curium are the spins alone, without the orbital moments that spin–orbit coupling brings. The real moments on curium, and their order, may be quite different, or they may vanish.", "r²SCAN puts the filled 5f levels of curium too high and the empty ones too low, so the real gap may be much wider than r²SCAN's, as it was by 1.5 to 2 eV in our tests of three dioxides.", "r²SCAN can choose the wrong magnetic order, or give one to a crystal that really has none."], "caution": "Some of these results are doubtful; see the notes after them.", "values": {"electron_mass_mₑ": 3.5, "electron_masses_by_direction_mₑ": {"along b": 2.3, "along c": 3.8, "along a": 6.4}, "electron_density_of_states_mass_mₑ": 4.0, "effective_density_of_conduction_states_at_300_K_per_cm3": 2e+20, "distance_to_the_next_conduction_band_of_its_spin_eV": 0.11, "hole_mass_mₑ": 4.3, "hole_masses_by_direction_mₑ": {"along c": 1.9, "along a": 6.0, "along b": "over 50"}, "hole_density_of_states_mass_mₑ": 8.2, "effective_density_of_valence_states_at_300_K_per_cm3": 5.9e+20, "distance_to_the_next_valence_band_of_its_spin_eV": 0.0}, "structure": {"cell": {"a": 6.491, "b": 10.661, "c": 3.711}, "sites": [["Ba", "4g", 0.0654, 0.3247, 0], ["Cm", "2b", 0, 0, 0.5], ["O", "4g", 0.2191, 0.0472, 0], ["O", "4h", 0.1291, 0.8193, 0.5]], "relaxed_in": "r²SCAN", "starting_structure": "a guess, made by putting other elements into another crystal's structure, with its cell estimated from like compounds, by learned potentials and a fit to DFT's volumes"}, "ground_state": {"method": "r²SCAN", "program": "dft", "energy_above_hull_meV_per_atom": 20, "magnetic_order": "antiferromagnetic"}, "notes_on_the_results": {"notes": ["Holes: 1.90 mₑ along c, 6.05 along a and 140 along b, with a harmonic mean of 4.30. Their density-of-states mass, with all bands and valleys, is 8.20 mₑ. Two bands of one spin meet at the edge, to within 5 meV.", "The gap of these bands, 0.57 eV, is well under HSE06's, 1.76, so their edges may be other states than the real ones, or have other shapes.", "The magnetic cell is twice as large as the crystal's primitive cell. That folds the bands, so the next band can be the same one, brought from another wavevector."], "on_the_method": {"known_error": "We have no test on magnets or on bands as narrow as its electrons' and holes', whose masses depend strongly on the functional, and whose real carriers often hop as small polarons."}}, "run_times": {"this_property": ["r²SCAN single point with band energies, 7 runs (28 atoms, 72 k-points, spin-polarised): from 31 s (bands at 18 k-points) to 6.1 min (bands at 320 k-points) on 16 vCPUs (Intel Xeon), summing to 19 min.", "BoltzTraP2, band interpolation and Boltzmann transport (28 atoms, 12 bands, 309 irreducible k-points): 9 s on 4 vCPUs (AMD EPYC).", "Together these used 5.1 vCPU-hours."]}}